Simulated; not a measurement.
{"formula": "Mn2ZnAs2", "space_group": "P2/c", "property": "relaxed structure and ground state", "method": {"name": "RPBE", "program": "dft", "in_general": "The crystal is relaxed with density functional theory in a plane-wave PAW code, using RPBE, a GGA functional, with spin. DFT starts from a learned potential's guess (PET-MAD or PET-OMat) where that lies near the starting structure, and from the starting structure too where the guess goes far. A few collinear magnetic orders are tried wherever a moment survives, and the relaxation keeps the starting symmetry unless such an order lowers it. All this is at 0 K, for perfectly ordered crystals, without zero-point energy, spin–orbit coupling, a Hubbard U or long-range dispersion forces.", "caveats": ["This follows a structure of 1991, with all the Zn in octahedra. The real crystal may have Zn and Mn mixed."]}, "values": {"volume_Å3_per_atom": 17.44, "density_g_per_cm3": 6.19, "formation_energy_eV_per_atom": -0.029, "band_gap_eV": 0.0, "magnetic_order": "antiferromagnetic", "net_spin_moment_μB_per_formula_unit": 0.0, "largest_atomic_spin_moment_μB": 3.39}, "structure": {"cell": {"a": 5.134, "b": 4.698, "c": 7.245, "beta": 93.76}, "sites": [["Mn", "4g", 0.224, 0.1723, 0.4167], ["Zn", "2e", 0, 0.6985, 0.25], ["As", "4g", 0.2833, 0.3073, 0.0752]], "relaxed_in": "RPBE", "starting_structure": "a calculated one from the Materials Project", "before_relaxation": {"space_group": "P-3m1", "cell": {"a": 3.958, "c": 6.418}, "sites": [["Mn", "2d", "1/3", "2/3", 0.3775], ["Zn", "1a", 0, 0, 0], ["As", "2d", "1/3", "2/3", 0.7563]]}}, "notes_on_the_results": {"notes": ["Relaxed Mn₂ZnAs₂: space group P2/c, 10 atoms in the primitive cell, 17.44 Å³ per atom, 6.19 g/cm³", "The crystal began in space group P-3m1 with 5 atoms in the primitive cell, and lost some of that symmetry.", "Neighbours: Mn has 5 As at 2.54 to 2.71 Å and 3 Zn (1 at 2.75, 1 at 2.81 and 1 at 2.95 Å) [distorted MnAs₅ trigonal bipyramid]. Zn has 4 As (2 at 2.69 and 2 at 2.71 Å) and 6 Mn (2 at 2.75, 2 at 2.81 and 2 at 2.95 Å). As has 5 Mn at 2.54 to 2.71 Å and 2 Zn at 2.69 and 2.71 Å. The shortest Mn–Mn distance is 3.12 Å.", "Formation energy: −0.029 eV per atom, from α-Mn (space group I-43m, taken as ferrimagnetic, unlike the real metal), hcp Zn (space group P6_3/mmc) and grey As (space group R-3m).", "Magnetism: antiferromagnetic, with no net moment. Spins are opposed in all of the Mn–Mn pairs at 3.12 Å and in all at 3.22 Å. The moments within atomic spheres, whose radii are about 0.4 of each atom's shortest bond and so grow with it, are Mn ±3.39, As ±0.03 μB.", "This is the lowest state found from 22 collinear starts. On one structure from earlier in the search, far from the final one, rougher runs with fewer k-points give the states these energies in meV per Mn, by the share of Mn–Mn pairs that are opposed: this order (2/3 at 3.45 Å, 2/3 at 3.82 Å and 1/3 at 5.63 Å), −76; 2/3 at 3.45 Å, 2/3 at 3.82 Å and none at 5.63 Å, −74; 1/3 at 3.45 Å, 1/3 at 3.82 Å and all at 5.63 Å, −62; all at 3.45 Å, all at 3.82 Å and all at 5.63 Å, −58; parallel, 0. With each relaxed and with the full k-points, this state lies 84 meV per Mn below parallel spins. The list leaves out further states, from +12.6 up.", "Parallel spins gain 65 meV per Mn by a distortion that changes the crystal's symmetry, to which an opposed order led, and the comparison allows for that.", "Band gap (RPBE): none, so it is a metal. The density of states at the Fermi level, averaged over about 0.1 eV, is 0.45 per eV per atom."]}, "run_times": {"this_calculation": ["The learned potential PET-OMat, first guess at the structure, which DFT may not use (5 atoms): 8 s on 4 vCPUs (AMD EPYC).", "RPBE single point, 28 runs (spin-polarised): from 3 s (5 atoms, 144 k-points) to 23 s (10 atoms, 224 k-points, light settings) on 4 vCPUs, summing to 4.8 min.", "RPBE single point, 8 runs (spin-polarised): from 11 s (20 atoms, 112 k-points, light settings) to 56 s (20 atoms, 288 k-points) on 16 vCPUs, summing to 3.6 min.", "RPBE relaxation, 2 runs (5 atoms, spin-polarised): 18 s (525 k-points, 4 steps) and 52 s (450 k-points, 19 steps) on 4 vCPUs.", "RPBE relaxation, 7 runs (spin-polarised): from 18 s (20 atoms, 120 k-points, 2 steps) to 72 s (20 atoms, 120 k-points, 8 steps) on 16 vCPUs, summing to 4.2 min.", "RPBE single point with band energies (20 atoms, 288 k-points, bands at 210 k-points, spin-polarised): 57 s on 16 vCPUs (AMD EPYC).", "Together these used 2.8 vCPU-hours."]}}